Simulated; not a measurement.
{"material": "amorphous Ge₃₂As₂₀Se₂₈Te₂₀", "nominal_atomic_percent": {"As": 20.0, "Ge": 32.0, "Se": 28.0, "Te": 20.0}, "how_its_cells_were_made": "A learned potential (a NEP) cooled 6 melts of about 100 atoms (starting temperature 1200 K) at 0.7 K/ps, under 0.3 GPa, and another, PET-MAD, annealed them. VASP, in r²SCAN+rVV10 without spin, then relaxed each glass's atoms and volume at 0 K. The melts were cooled under a load, which was chosen to bring six trial glasses near their measured densities. So fast a quench leaves more disorder than a real glass has, and the composition may really crystallise or unmix.", "cell": "Number 3 of 6. One cell's values scatter about the glass's.", "atoms_in_the_cell": {"As": 20, "Ge": 32, "Se": 28, "Te": 20}, "structure": {"method": "A learned potential's quench, last relaxed in r²SCAN+rVV10 by our DFT code.", "cubic_cell_side_angstrom": 14.348, "positions_angstrom": {"As": [[11.07, 0.92, 11.97], [7.35, 2.57, 10.63], [11.7, 6.16, 10.68], [4.16, 1.25, 12.71], [1.14, 8.28, 5.69], [3.35, 9.95, 2.55], [9.72, 5.03, 4.26], [8.1, 0.32, 14.21], [14.2, 1.3, 14.31], [12.8, 13.14, 3.95], [10.95, 8.56, 10.39], [5.49, 9.04, 9.25], [11.91, 5.1, 8.46], [10.89, 1.01, 9.49], [5.11, 5.14, 8.45], [8.18, 4.05, 2.59], [12.87, 11.06, 5.39], [7.24, 11.22, 12.0], [9.71, 4.14, 13.32], [3.49, 8.85, 0.34]], "Ge": [[4.86, 0.54, 10.44], [8.18, 9.17, 13.08], [1.25, 5.14, 10.41], [1.1, 9.46, 0.09], [8.65, 10.98, 4.88], [13.32, 1.54, 9.14], [13.06, 12.46, 7.48], [12.89, 1.86, 2.0], [14.02, 6.92, 10.86], [8.87, 1.97, 12.5], [0.55, 1.63, 3.68], [3.42, 6.49, 1.09], [3.36, 6.29, 9.75], [9.1, 7.22, 3.11], [5.67, 14.17, 14.02], [12.61, 7.24, 7.5], [8.54, 3.42, 7.06], [13.41, 12.54, 11.21], [1.66, 8.28, 3.29], [2.87, 3.14, 6.7], [3.56, 5.1, 13.34], [9.45, 14.22, 6.49], [7.31, 0.6, 5.41], [5.79, 10.18, 7.05], [6.83, 7.71, 2.15], [1.92, 13.79, 8.86], [14.08, 3.93, 8.78], [10.16, 3.33, 1.26], [5.32, 13.49, 4.61], [4.79, 2.25, 2.62], [5.6, 9.42, 3.39], [0.1, 13.37, 0.89]], "Se": [[0.52, 3.91, 6.54], [6.45, 2.32, 6.84], [7.35, 1.81, 3.15], [5.8, 8.36, 5.49], [5.24, 5.97, 2.57], [6.87, 11.49, 3.34], [6.58, 7.01, 8.46], [7.97, 11.19, 7.16], [1.6, 6.02, 2.5], [9.11, 3.69, 9.41], [0.91, 13.49, 3.21], [6.7, 7.61, 14.14], [0.06, 8.09, 8.8], [8.3, 5.6, 6.1], [14.26, 9.48, 2.16], [0.35, 0.41, 10.77], [0.88, 10.74, 5.57], [4.28, 6.84, 11.87], [1.63, 4.0, 12.48], [13.32, 7.41, 5.21], [4.71, 14.2, 1.88], [9.98, 12.9, 4.38], [10.05, 9.14, 4.29], [7.15, 0.28, 9.88], [3.93, 5.27, 6.36], [10.67, 1.02, 1.46], [3.18, 8.5, 8.82], [12.28, 4.22, 1.94]], "Te": [[10.09, 9.81, 0.34], [9.25, 12.67, 12.96], [13.85, 0.49, 6.79], [12.18, 12.23, 1.57], [4.11, 12.05, 6.53], [0.48, 11.41, 9.13], [12.06, 3.34, 12.44], [1.51, 11.95, 13.59], [3.7, 12.62, 10.52], [8.61, 7.64, 11.06], [3.48, 1.19, 4.92], [10.55, 8.76, 7.81], [5.49, 3.32, 13.67], [5.5, 11.58, 13.87], [10.57, 2.29, 5.88], [1.74, 2.44, 1.35], [11.2, 12.71, 9.36], [13.69, 7.99, 13.19], [3.22, 2.33, 9.23], [10.75, 7.22, 1.1]]}}, "density": {"method": "The volume that VASP's r²SCAN+rVV10 gave after the learned potential's quench.", "known_error": "It was about 4% under the measured density in 32 chalcogenide glasses and films.", "g_per_cm3": 4.83}, "thermal_conductivity": {"method": "Calculated by the harmonic theory of Allen and Feldman, in r²SCAN+rVV10 without spin, by our plane-wave PAW DFT code. That relaxed the cell's atoms again at its volume, to 0.003 eV/Å, and found its force constants by perturbation theory, at 300 eV and Γ. They were interpolated to 4×4×4 wavevectors, with the long-ranged forces of the Born charges. A mode's diffusivity sums its couplings to the others by the heat flux, and we gave that sum's delta function a Gaussian's standard deviation of 0.4 meV, which is four spacings of the lower half of the modes. The modes have Bose–Einstein statistics, and the structure is frozen at every temperature. Anharmonicity, the long free paths of sound waves, any electrons' heat and a film's interfaces are left out.", "known_error": "It usually reads low, and it failed its check on changes. For about 35 chalcogenide glasses and films at room temperature, it gave a median of about 0.75 of the measured value, and 0.6 to 1.15 for eight in ten. Most bulk selenides read about 0.7, as did Ge₂Sb₂Te₅, the best-measured film, while one laboratory's films and two Te-rich glasses mostly read high. It followed the changes among bulk Ge–Ga–Se glasses, but among like tellurides it did worse than assuming none. Other temperatures are unchecked, and many such glasses soften or crystallise below 600 K.", "at_300_k_w_per_m_k": 0.158, "along_x_y_and_z_at_300_k_w_per_m_k": [0.15, 0.157, 0.168], "by_temperature_w_per_m_k": {"100 K": 0.143, "150 K": 0.152, "200 K": 0.155, "250 K": 0.157, "300 K": 0.158, "400 K": 0.159, "500 K": 0.16, "600 K": 0.16}}, "dielectric_response": {"method": "Perturbation theory in r²SCAN+rVV10 by our DFT code, on one shifted k-point, with the ions' part from the harmonic modes at Γ. One soft mode can dominate that part in a cell.", "known_error": "These weren't checked against measurements, and defect levels in a quenched cell's gap can inflate them. In 99 chalcogenide cells the electronic constant was a median 6% above that of a method in VASP, and the static one 9%. In this cell, the program warned that the k-points may be too few for this response.", "electronic_dielectric_constant": 12.5, "static_dielectric_constant": 18.0, "mean_born_charges_e": {"As": 0.31, "Ge": 1.95, "Se": -1.58, "Te": -1.21}}, "run_times": ["r²SCAN+rVV10 relaxation, perturbation theory with a field and Allen–Feldman sums in our DFT code (100 atoms): 952 s on 16 vCPUs (AMD EPYC)."]}